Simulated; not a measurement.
{"formula": "SrZnGa2Sn", "space_group": "Imm2", "property": "Bader charges", "method": {"name": "r²SCAN, with Bader's analysis of the density", "program": "our DFT code", "known_error": "In our tests on over 100 crystals, our DFT code's and VASP's mean charges of an element differed by 0.01 e in the median, and by about 0.3 e at most, in perchlorates, where our DFT code's match a calculation with all the electrons."}, "notes": ["Sites are numbered by element in the order of the structure's list, and are given only where an element's atoms differ by 0.05 e or more.", "A Bader charge is not an oxidation state: in a salt it's usually smaller, and in an alloy it also counts how the atoms share the space.", "Our own script averages the atoms' charges, and gives any maximum of the density on a bond between two like atoms of a non-metal or metalloid to those atoms.", "Electrons between the atoms, as in an electride, count as an atom's unless the density has a maximum there.", "The values leave out spin–orbit coupling."], "structure": {"cell": {"a": 4.502, "b": 4.561, "c": 11.054}, "sites": [["Sr", "2a", 0, 0, 0], ["Zn", "2a", 0, 0, 0.384], ["Ga", "2a", 0, 0, 0.6066], ["Ga", "2b", 0, 0.5, 0.7494], ["Sn", "2b", 0, 0.5, 0.2511]], "relaxed_in": "r²SCAN", "starting_structure": "a calculated one from the Alexandria database"}, "values": {"mean_charges_e": {"Sr": 1.39, "Zn": -0.26, "Ga": -0.38, "Sn": -0.38}, "charges_of_unlike_sites_e": {"Ga1": -0.43, "Ga2": -0.32}, "mean_basin_volumes_Å3": {"Sr": 20.1, "Zn": 19.7, "Ga": 22.9, "Sn": 28.1}}, "ground_state": {"method": "r²SCAN", "program": "our DFT code", "energy_above_hull_meV_per_atom": 35, "magnetic_order": "none"}, "run_times": {"this_property": ["Our DFT code, r²SCAN single point with Bader charges (5 atoms, 864 k-points): 40 s on 4 vCPUs (AMD EPYC)."]}}